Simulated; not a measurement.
{"formula": "Y2ScGa6", "space_group": "P6/mmm", "property": "optical response and colour of a metal", "method": {"name": "r²SCAN", "program": "dft", "known_error": "In our tests on 21 metals, its reflectance near 633 nm missed the measured one by 4 percentage points in the median, but by 19 to 28 in copper, TiN and AuAl₂, and in an earlier test by 38 in VN."}, "notes": ["The spectrum is that of independent particles, without local fields or spin–orbit coupling. The free electrons' damping isn't calculated, but taken as 0.1 eV. The transitions between bands are smeared by 0.1 eV, and their lifetimes, which would smooth peaks and dips, are left out.", "A reflectance is a flat surface's at normal incidence, and the colour is that of its mirror reflection in daylight. They and ε are means over polarisations. The film is free-standing and has that mean ε, and the sunlight is AM1.5G. The sphere is far smaller than the wavelength, and a value for a range is a mean over photon energy.", "The lowest plasmon is taken as the first energy at which ε₁ rises through zero with an ε₂ under 2, or under 5 if that zero is sharp. The strongest peak of energy loss can lie far higher. Over 8 eV ε₁ often grazes zero, so the plasmon can be many eV wide, and another zero could have counted. Its energy hasn't been tested against measurement."], "values": {"unscreened_plasma_energy_of_free_electrons_eV": 4.69, "least_unscreened_plasma_energy_over_polarisations_eV": 4.1, "polarisation_of_plasmon_and_onset": "across c", "lowest_plasmon_eV": 14.2, "interband_onset_eV": null, "reflectance_percent": {"450 nm": 45, "550 nm": 48, "633 nm": 49, "650 nm": 50}, "permittivity_at_633_nm": {"ε1": 6.2, "ε2": 16}, "interband_ε2": {"0.5 eV": 13, "0.75 eV": 9.8, "1 eV": 9.1, "1.25 eV": 12, "1.5 eV": 18, "2 eV": 17, "3 eV": 15, "5 eV": 11}, "colour_CIELAB": {"L*": 75, "a*": 0, "b*": 2, "C*": 2}, "sunlight_absorbed_by_an_opaque_piece_percent": 49, "daylight_through_a_10_nm_film_percent": 26, "width_of_hyperbolic_range_eV": 0.0, "absorption_of_a_small_sphere_in_water_um2_per_um3": {"400 to 700 nm": 13, "700 to 1350 nm": 6.5}, "mean_interband_ε2_from_800_to_2500_nm": 12}, "structure": {"cell": {"a": 7.192, "c": 4.038}, "sites": [["Y", "2c", "1/3", "2/3", 0], ["Sc", "1a", 0, 0, 0], ["Ga", "6k", 0.3311, 0, 0.5]], "relaxed_in": "r²SCAN", "starting_structure": "a calculated one from the Alexandria database"}, "ground_state": {"method": "r²SCAN", "program": "dft", "energy_above_hull_meV_per_atom": 28, "magnetic_order": "none"}, "notes_on_the_results": {"notes": ["The free electrons' plasma energy is 4.69 eV (5.0 across c and 4.1 along c). The plasmon is given for light polarised across c, where the crystal conducts best. That polarisation's ε₁ first rises through zero at 0.99 eV, but with an ε₂ of 11 that is too damped to count as a plasmon. The lowest zero that is sharp, or has little loss, is the plasmon at 14.20 eV.", "Up to 8 eV, the mean ε₂ of the transitions between bands has local peaks of 23 at 1.6 eV and 17 at 3.6 eV. For light polarised across c, the ε₂ of the transitions between bands is already over 1 at 0.3 eV, the lowest energy that is looked at, so no onset is given. A clear window, in which it stays under 1 just above the plasmon, is looked for only where the plasmon lies under 5 eV.", "Between 0.5 and 5 eV, a small sphere of it in water absorbs with its most prominent peak at 0.98 eV, where its cross-section for each volume is 8.7 μm² per μm³ and ε is −0.73 + 11i for the polarisation that absorbs most. By 5 eV that cross-section has risen further, to 48. The sphere's plasmon needs ε₁ near −3.5 and a small ε₂.", "From 5.35 eV to 6.21 eV, ε₁ is negative for one polarisation and positive for another, and that is the widest of several such stretches. But to count as hyperbolic it has to be larger in size than ε₂ in both, and no such range is 0.05 eV wide. Within that stretch it comes nearest at 6.04 eV, where ε is −6.3 + 6.2i across c and 1.4 + 9.0i along c."]}, "run_times": {"this_property": ["r²SCAN single point with independent-particle optics (9 atoms, 396 k-points, 125 bands, k·p interpolation between the k-points): 97 s on 4 vCPUs (AMD EPYC)."]}}